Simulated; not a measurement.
{"formula": "Bi2TeO6", "space_group": "P2_1/c", "property": "point defect", "of": {"defect": "Gd on Bi's site"}, "method": {"name": "HSE06 supercell at one k-point, with the atoms held where r²SCAN left them after a search in PBEsol, and corrected for its size, with the 4f electrons of Gd held in the core, as many as Gd³⁺ has", "program": "VASP 6.6.1, with our DFT code for the band gap and the permittivities, and pydefect 0.10.1 for the correction", "known_error": "This sort of defect wasn't checked systematically, but donors' levels deeper than 0.1 eV were 0.3 eV from measured ones on average, and anion vacancies' 0.5 eV; any level at which the 4f shell of Gd gains or loses an electron is missing, and so is any charge that needs one; it binds localised holes less deeply than our study in r²SCAN, by up to 2 eV in the widest gaps."}, "notes": ["Charges from +2 to −2 were calculated, in a supercell of 72 atoms whose images lie 10.9 Å apart. There, at one mean-value k-point, away from Γ, VASP relaxed 19 defect structures with PBEsol, and then, with r²SCAN, the best at each charge that the defect held. A relaxation stops, often at its first step in the second functional, once it is predicted to gain under 4 meV more in the first or 8 meV in the second, and that gain is counted. One that runs out of steps may have up to 50 meV left. The size correction (after Kumagai and Oba) uses a static permittivity of 11.3 to 17.4 by axis.", "An electron that might trap itself beside it wasn't sought.", "The remaining notes are on the crystal's structure and ground state.", "With spin–orbit coupling a gap in r²SCAN is usually too narrow, so it needn't be nearer the real one than the gap without."], "caution": "Some of these results are doubtful; see the notes after them.", "structure": {"cell": {"a": 5.453, "b": 6.813, "c": 9.426, "beta": 123.48}, "sites": [["Bi", "4e", 0.2901, 0.1055, 0.7693], ["Te", "2a", 0, 0, 0], ["O", "4e", 0.1354, 0.0913, 0.2248], ["O", "4e", 0.2648, 0.7799, 0.0977], ["O", "4e", 0.3117, 0.1455, 0.0067]], "relaxed_in": "r²SCAN", "starting_structure": "a calculated one from the Open Quantum Materials Database"}, "values": {"stable_charges": null, "transition_levels": null}, "ground_state": {"method": "r²SCAN", "program": "our DFT code", "energy_above_hull_meV_per_atom": 27, "magnetic_order": "none"}, "notes_on_the_results": {"notes": ["VASP then ran HSE06 on five of the defect's structures and on the perfect cell, with the atoms held. Those are the states that were stable in r²SCAN or might become so, and the hybrid hasn't tested any other charge. The valence-band top is the perfect cell's highest level, moved by r²SCAN's step from its k-point to the true top, and the gap of 4.9 eV is HSE06's by our DFT code. These values leave out spin–orbit coupling, which narrows the ground state's gap by 0.40 eV.", "Its levels in HSE06 aren't settled, since the study in r²SCAN, with self-interaction taken out, traps a hole on it, and the hybrid binds it less than that study does, and by under 0.6 eV if at all, on a structure from that study.", "Counting from the valence-band top, the study from r²SCAN's energies, in the same gap, has (+1/0) at 1.00 eV; (0/−2) at 3.59 eV. That study's energy at a charge of +1 isn't plain r²SCAN's, whose self-interaction tends to spread a carrier. The trapped hole's energy is taken from its orbital, as calculated in the same structure without that carrier.", "These further numbers aren't settled. By HSE06's own states, at +2, +1, 0, −1 and −2, (+2/+1) lies 0.17 eV above the valence-band top, (+1/0) lies 0.54 eV above the valence-band top and (0/−2) lies 1.33 eV below the conduction-band bottom.", "The remaining notes are on the crystal's structure and ground state.", "The crystal's relaxation moved far from the starting structure.", "The crystal lies 27 meV per atom above another structure of this formula, one from our own calculations in space group P2_1/c too but with its atoms arranged differently.", "Another structure of this formula, one from the Materials Project in space group Cmce, lies 19 meV per atom below the crystal.", "Without spin–orbit coupling, a wide gap in r²SCAN of an oxide of Bi is typically within about 10% of the measured edge of absorption."]}, "run_times": {"this_property": ["Our DFT code, r²SCAN single point (18 atoms, 36 k-points): 10 s on 4 vCPUs (AMD EPYC).", "Our DFT code, HSE06 single point with band energies (18 atoms, 24 k-points, bands at 3 k-points): 87 s on 16 vCPUs (AMD EPYC).", "Our DFT code, r²SCAN single point with band energies (18 atoms, 72 k-points, bands at 4 k-points): 21 s on 4 vCPUs (AMD EPYC).", "Our DFT code, r²SCAN DFPT Γ-point phonons, permittivity and Born charges with their ground state (18 atoms, 36 k-points, further k-points of its own for the field's response): 46 s on 16 vCPUs (AMD EPYC).", "pydefect, finite-size charge corrections, 29 runs: 2 to 4 s each on 4 vCPUs, summing to 73 s.", "Its runs, timed or not, include those on the perfect crystal, and the semilocal search for the defect's structures."]}}